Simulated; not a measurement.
{"material": "amorphous Zr₅₅Nb₂₅Al₂₀ oxide", "family": "optical oxide films and glasses", "design": {"base": "Zr", "second": "Nb", "second_percent": 25, "third": "Al", "third_percent": 20, "fourth": null, "fourth_percent": 0}, "nominal_atomic_percent": {"Al": 6.61, "Nb": 8.26, "O": 66.94, "Zr": 18.18}, "method": "One cell of this glass, which learned potentials quenched from the melt and DFT then relaxed. One cell's values scatter about the glass's. Springs kept the hot anions from pairing. So fast a quench leaves more disorder than a real glass has, and the composition may really crystallise or unmix. VASP then calculated the cells in r²SCAN+rVV10 at one k-point, without spin. A cell counts as relaxed if no force is over 0.15 eV/Å. A learned potential proposes how the ions follow a strain or a field, and directions in which it slides are pinned. That can leave one cell's modulus a fifth too high. The moduli are Voigt's averages, an upper bound. Neighbours are counted within 1.32 times the cation's usual distance to its three nearest anions, and their means are over the cations. The mean bond length averages each kind of bond's median. The formation energy is from the elements' crystals and molecules, whose runs had their own cutoff and k-meshes, with no correction. The electrons' responses are plain r²SCAN's. The spectrum is of independent electrons on a finer mesh, with the empty bands raised by HSE06's shift. Tauc's line is fitted where α is 30,000 to 200,000 per cm, and no gap is given where it ends well below the cells' lowest transitions. The index is at 633 nm, from ε∞ in a finite field, with that spectrum's dispersion.", "check_against_measurements": {"summary": "Against measurements on dense films and bulk glasses of oxides and oxynitrides, this method's mean error, and its root-mean-square error in a change, were: density 1% low and 5% (45 cases); Young's modulus 18% low and 21% (29 cases); index 1% high and 3% (34 cases); dielectric constant κ 3% low and 37% (76 cases); Tauc gap 13% low and 23% (31 cases, and 1 with no value). Over amorphous materials of all sorts, they were 1% high and 2% for 50 bond lengths, and 1% high and 13% for 53 coordination numbers. No formation energy or thermal conductivity was compared.", "properties": {"density": {"bar": "met", "least_change_taken_as_resolved": "12%"}, "Young's modulus": {"bar": "missed, with an error in a change of 21% (23% among films), against a bar of 11% and 64% for predicting no change", "least_change_taken_as_resolved": "26%"}, "refractive index": {"bar": "missed, with an error in a change of 4.1% among films, against a bar of 3.5% and 19% for predicting no change", "least_change_taken_as_resolved": "7%"}, "dielectric constant κ": {"bar": "missed, with an error in a change of 37% (45% among films), against a bar of 15% and 90% for predicting no change", "least_change_taken_as_resolved": "57%"}, "Tauc gap": {"bar": "missed, with an error in a change of 23%, against a bar of 9% and 39% for predicting no change", "least_change_taken_as_resolved": "26%"}, "mean bond length": {"bar": "missed, with an error in a change of 2.7% among films, against a bar of 2% and 22% for predicting no change", "least_change_taken_as_resolved": "4%"}, "mean coordination number": {"bar": "missed, with an error in a change of 13% (15% among films), against a bar of 10% and 69% for predicting no change", "least_change_taken_as_resolved": "17%"}}}, "known_limit": "In the comparison with measurements, five of nine films with much La or Zr had a calculated κ of 1.6 to 1.8 times the measured one, though two of LaLuO₃ had a third too little. So a rise in κ that comes from adding either may not be real.", "atoms_in_the_cell": {"Al": 8, "Nb": 8, "O": 68, "Zr": 18}, "density_g_per_cm3": 4.745, "youngs_modulus_gpa": 140.683, "mean_coordination": 5.882, "mean_bond_length_angstrom": 2.041, "formation_energy_ev_per_atom": -3.345, "static_dielectric_constant": 17.423, "refractive_index": 2.091, "tauc_gap_ev": 4.526, "bulk_modulus_gpa": 122.387, "shear_modulus_gpa": 53.761, "electronic_dielectric_constant": 4.212, "hse06_gap_between_levels_at_gamma_ev": 4.362, "failures": [], "structure_from_the_learned_potential": {"cubic_cell_side_angstrom": 10.895, "positions_angstrom": {"Al": [[0.408, 10.246, 5.723], [7.77, 2.912, 2.498], [10.657, 4.232, 0.739], [3.083, 10.373, 0.101], [9.504, 10.86, 3.03], [7.681, 9.325, 8.451], [2.359, 4.67, 9.777], [6.637, 1.242, 4.781]], "Nb": [[5.393, 4.023, 7.819], [8.749, 7.42, 10.373], [10.18, 3.9, 8.09], [1.496, 6.906, 0.823], [2.908, 5.782, 6.746], [5.47, 9.454, 3.442], [9.654, 2.479, 4.958], [4.902, 8.428, 6.858]], "O": [[3.964, 9.91, 7.558], [4.581, 9.662, 5.232], [4.169, 2.574, 2.322], [1.797, 7.098, 7.373], [8.536, 3.788, 3.98], [8.867, 7.964, 8.582], [8.277, 3.441, 8.36], [7.853, 1.888, 5.897], [10.296, 2.133, 7.144], [4.213, 4.12, 6.162], [1.367, 0.23, 6.846], [2.721, 0.471, 9.615], [3.274, 3.533, 10.715], [8.06, 7.463, 1.377], [4.919, 7.541, 8.515], [6.653, 4.402, 1.473], [10.882, 6.662, 4.352], [0.282, 3.085, 4.008], [8.811, 10.86, 1.267], [9.127, 3.341, 1.298], [6.616, 10.827, 8.719], [6.756, 8.7, 6.917], [10.446, 8.835, 6.249], [5.911, 4.084, 9.719], [3.758, 9.177, 2.77], [8.313, 5.644, 10.281], [5.923, 2.209, 7.805], [8.319, 6.256, 3.495], [10.439, 7.541, 0.292], [8.619, 10.4, 7.292], [4.898, 1.49, 5.219], [10.109, 0.357, 4.898], [4.687, 9.836, 10.417], [8.771, 1.56, 3.334], [10.413, 5.718, 8.049], [3.345, 1.63, 7.455], [6.191, 7.828, 3.706], [8.663, 7.082, 5.901], [3.581, 4.955, 8.378], [9.542, 4.308, 6.094], [9.242, 9.147, 3.605], [2.377, 0.961, 4.086], [0.224, 0.296, 2.269], [1.443, 5.172, 5.755], [1.264, 3.573, 8.566], [5.358, 7.002, 0.971], [6.992, 2.105, 1.008], [6.145, 10.38, 1.972], [2.492, 8.682, 0.324], [6.999, 10.42, 4.618], [2.9, 6.394, 10.381], [8.376, 1.42, 9.98], [2.677, 0.398, 1.497], [2.734, 3.891, 3.702], [1.779, 9.579, 4.846], [0.918, 5.256, 10.721], [5.989, 5.077, 4.105], [6.597, 5.043, 6.954], [0.784, 8.245, 2.292], [5.201, 1.38, 10.504], [4.142, 6.943, 5.898], [0.74, 2.804, 1.212], [2.294, 6.105, 2.254], [10.692, 5.515, 2.028], [6.404, 2.479, 3.581], [0.158, 0.783, 9.814], [10.03, 3.531, 10.043], [7.494, 9.065, 10.25]], "Zr": [[3.253, 0.301, 5.781], [7.907, 3.594, 10.466], [4.365, 7.804, 10.449], [8.46, 9.152, 5.594], [6.601, 6.243, 2.34], [1.408, 1.474, 8.403], [7.979, 1.387, 7.893], [4.614, 0.638, 8.738], [5.02, 3.119, 0.596], [10.737, 6.84, 6.375], [6.927, 0.111, 0.214], [9.749, 7.401, 2.586], [7.854, 5.283, 5.217], [2.164, 2.144, 2.506], [1.066, 5.053, 3.663], [10.147, 1.352, 0.511], [4.71, 3.443, 4.235], [1.843, 9.86, 2.868]]}}, "structure_relaxed_by_dft": {"cubic_cell_side_angstrom": 10.889, "positions_angstrom": {"Al": [[0.404, 10.247, 5.722], [7.765, 2.919, 2.498], [10.651, 4.227, 0.736], [3.072, 10.366, 0.095], [9.5, 10.853, 3.024], [7.66, 9.321, 8.439], [2.366, 4.664, 9.789], [6.633, 1.249, 4.789]], "Nb": [[5.386, 4.014, 7.822], [8.755, 7.422, 10.349], [10.174, 3.893, 8.086], [1.488, 6.903, 0.823], [2.911, 5.771, 6.754], [5.474, 9.453, 3.441], [9.658, 2.472, 4.942], [4.881, 8.426, 6.833]], "O": [[3.963, 9.919, 7.552], [4.567, 9.654, 5.224], [4.175, 2.543, 2.34], [1.801, 7.098, 7.383], [8.544, 3.791, 3.961], [8.874, 7.988, 8.568], [8.274, 3.438, 8.353], [7.856, 1.903, 5.893], [10.311, 2.136, 7.143], [4.217, 4.129, 6.163], [1.366, 0.224, 6.849], [2.72, 0.478, 9.61], [3.265, 3.525, 10.745], [8.072, 7.452, 1.365], [4.871, 7.534, 8.487], [6.638, 4.398, 1.482], [10.876, 6.67, 4.343], [0.299, 3.075, 4.0], [8.805, 10.846, 1.267], [9.115, 3.356, 1.299], [6.607, 10.813, 8.708], [6.739, 8.68, 6.916], [10.426, 8.838, 6.229], [5.904, 4.065, 9.716], [3.764, 9.155, 2.772], [8.311, 5.638, 10.263], [5.92, 2.196, 7.793], [8.322, 6.245, 3.493], [10.453, 7.547, 0.258], [8.597, 10.395, 7.269], [4.895, 1.485, 5.222], [10.119, 0.379, 4.885], [4.681, 9.838, 10.413], [8.767, 1.563, 3.325], [10.39, 5.712, 8.031], [3.336, 1.658, 7.454], [6.228, 7.843, 3.73], [8.662, 7.061, 5.902], [3.583, 4.935, 8.391], [9.542, 4.28, 6.081], [9.226, 9.151, 3.606], [2.375, 0.961, 4.09], [0.229, 0.299, 2.271], [1.447, 5.174, 5.754], [1.27, 3.585, 8.569], [5.358, 7.028, 0.995], [6.99, 2.109, 1.015], [6.14, 10.388, 1.975], [2.492, 8.675, 0.313], [6.989, 10.424, 4.625], [2.907, 6.386, 10.387], [8.367, 1.414, 9.972], [2.682, 0.392, 1.497], [2.737, 3.893, 3.685], [1.77, 9.57, 4.847], [0.919, 5.247, 10.714], [5.982, 5.079, 4.105], [6.598, 5.033, 6.96], [0.781, 8.248, 2.275], [5.205, 1.383, 10.5], [4.126, 6.935, 5.878], [0.727, 2.793, 1.206], [2.292, 6.109, 2.264], [10.69, 5.519, 2.014], [6.408, 2.487, 3.59], [0.159, 0.754, 9.807], [10.026, 3.515, 10.043], [7.467, 9.039, 10.237]], "Zr": [[3.246, 0.305, 5.787], [7.904, 3.602, 10.463], [4.368, 7.804, 10.442], [8.439, 9.125, 5.587], [6.605, 6.247, 2.346], [1.407, 1.481, 8.399], [7.966, 1.386, 7.892], [4.609, 0.648, 8.739], [5.023, 3.111, 0.625], [10.751, 6.845, 6.373], [6.916, 0.106, 0.218], [9.747, 7.401, 2.587], [7.849, 5.271, 5.218], [2.152, 2.137, 2.504], [1.07, 5.054, 3.66], [10.139, 1.344, 0.499], [4.704, 3.439, 4.237], [1.851, 9.853, 2.868]]}}, "run_times": ["melt and quench on the learned potential PET-MAD-S 1.6 (with VASP's single points, to correct its pressure), 6 runs (97 to 103 atoms): 2,845 to 6,579 s each on 4 vCPUs (AMD EPYC, Intel Xeon).", "r²SCAN+rVV10 relaxation in VASP, 6 runs (97 to 103 atoms): 214 to 825 s each on 16 vCPUs (AMD EPYC, Intel Xeon).", "r²SCAN response to a field in VASP, 4 runs (97 to 103 atoms): 1,062 to 1,301 s each on 16 vCPUs (Intel Xeon).", "r²SCAN+rVV10 force constants in VASP, 4 runs (97 to 103 atoms): 393 to 776 s each on 16 vCPUs (AMD EPYC, Intel Xeon).", "r²SCAN+rVV10 elastic constants in VASP, 6 runs (97 to 103 atoms): 702 to 1,089 s each on 16 vCPUs (AMD EPYC, Intel Xeon).", "HSE06 levels in VASP, 4 runs (97 to 103 atoms): 171 to 319 s each on 16 vCPUs (AMD EPYC, Intel Xeon).", "r²SCAN optical spectrum in VASP, 4 runs (97 to 103 atoms): 527 to 1,328 s each on 16 vCPUs (AMD EPYC, Intel Xeon)."]}